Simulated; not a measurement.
{"step": "Al(Me-amd)I* → Al(Me-amd)* + I*", "abbreviations": {"Me-amd": "N,N'-dimethylacetamidinate, C4H9N2"}, "face": "η₂-CuAl(001)", "about": "Part of a network of reactions for the thermal atomic layer deposition of CuAl on itself. The slab was cut from the crystal at rev-vdW-DF2's lattice (a = 12.064, b = 4.085, c = 6.914 Å), and is 11.3 Å thick, with its lowest 70% of atoms held and Al and Cu outermost. That cell is monoclinic, with β = 124.9°. In rev-vdW-DF2 it had the lowest surface energy of 43 endings of 6 low-index faces that aren't polar, each in its smallest cell, at chemical potentials midway between those of the film's equilibria with its two neighbouring solids. In rev-vdW-DF2's tests of this slab with Cl, CO and an adatom, a finer k-mesh than the energies' moved an energy of adsorption by up to 0.02 eV (1.6%), a wider cell (where the site was the same) by 0.01 eV (1.1%), and more held layers by 0.05 eV (3.6%), where the percentages are of those energies' mean size. The film is taken to be this form of the crystal, though it may grow in another, or be amorphous.", "method": "Plane-wave PAW DFT in our DFT code. rev-vdW-DF2 made the structures and vibrations, from starts that learned potentials proposed, and r²SCAN+rVV10, optB88-vdW and RPBE are single points on those structures. optB88-vdW is close kin to rev-vdW-DF2, so their agreement shows little, and RPBE has no dispersion, so it binds large fragments too weakly. A star marks what is adsorbed. Each fragment is alone in its cell on a clean face, where a film that grows is crowded and rough. Energies are electronic, with no zero-point energy unless they say so. The slab is Al60Cu55, with its lowest 80 atoms held, in a cell of 1.23 nm² by 30 Å, with a dipole correction. Its k-mesh is 2×2 shifted for structures and 3×3 shifted for energies, which are extrapolated from a Gaussian smearing of 0.2 eV. Each energy had a search for lower electronic states. rev-vdW-DF2's also tested for a magnet, and the other methods have spin only where it found one. Wavenumbers are with the slab held still, so by the reduced mass the stretch of a bond to one of its atoms is too low, by up to about half where that atom is much the lighter. Reactants and products are each at their lowest found, and apart, from runs that aren't among those timed here. Atoms count as bonded within 1.22 times the sum of their covalent radii plus 0.1 Å, and hollows of different stacking aren't told apart.", "search": "The learned potential PET-MAD began 18 scans and 40 guesses with the bonds half made, and refined the lowest, which it also tried at 24 other places. Another learned potential climbed from 32 copies of the lowest tops. DFT tried 3 of the lowest paths, and a lower one may exist. Moves between sites and conformers are taken to be faster than the step. One calculator jumped between all these structures, which is the likely cause of any warning on its trajectory's energy.", "known_errors": ["Against 15 barriers of small molecules on Ru, Rh, Ir and NiAl, derived from measurements (three are those of functionals that match molecular beams, one of them RPBE), the mean absolute error was 0.41 eV (46% of the mean size) in rev-vdW-DF2, 0.50 (55%) in r²SCAN+rVV10, 0.35 (39%) in optB88-vdW and 0.16 (18%) in RPBE. On average rev-vdW-DF2 put the 7 from the gas 0.56 eV (77%) too low, the 5 splittings on the surface 0.29 eV (31%) too low and the 3 recombinations 0.28 eV (22%) too high. In rev-vdW-DF2, 29 differences between them of over 0.2 eV (0.87 on average) were 58% off, and 86% had the right sign. So rev-vdW-DF2 missed our pass mark (0.2 eV and 25%, with differences under 50% off and 85% right in sign). RPBE met it. Trends between faces are barely tested. No measured case had a halogen, a precursor or a large ligand, or was on Mo or a silicide.", "In all 26 whole reactions that were checked against tabulated enthalpies (of metal halides, carbonyls and RuO₄), all four methods put the way from the gaseous precursor to the film too far uphill, by a mean 1.6 to 1.9 eV a molecule (47% to 57% of the mean size). Their spread doesn't show this error, and how it's shared among the steps is unknown.", "A random 162 steps were searched again on PET-MAD alone, about three times as hard and from another seed. In rev-vdW-DF2 its top was over 0.1 eV lower (about 14% of a typical barrier) in 24, and that much higher in 11. Only 10 of the lower ones were converged saddles that lead to the products, and those were at most 0.5 eV lower.", "As a test of the program alone, VASP made r²SCAN+rVV10 single points on the same structures for 1099 steps of smaller fragments without spin. Its barriers differed from our DFT code's by a mean 0.004 eV (0.6% of their mean size), and by at most 0.03."], "outcome": "The top is a saddle that was converged on DFT's forces, with a negative curvature along its mode. DFT relaxations from its two sides gave the structures before and after it. Those could stop at 0.05 eV/Å, so either may be a shelf and no true minimum.", "top_above_the_reactants_eV": {"rev-vdW-DF2": 0.57, "r²SCAN+rVV10": 0.8, "optB88-vdW": 0.55, "RPBE": 0.77, "range": "0.25 eV, 37% of their mean size (0.25 eV without RPBE)"}, "reaction_energy_eV": {"rev-vdW-DF2": 0.59, "r²SCAN+rVV10": 0.82, "optB88-vdW": 0.59, "RPBE": 0.77, "range": "0.23 eV, 33% of their mean size (0.23 eV without RPBE)", "signs": "agree"}, "rates": {"about": "By transition-state theory, at kT/h over the highest in free energy of the top and the two sides, with no tunnelling, diffusion or count of equivalent paths. Where two fragments meet, a constant is per site, and is to be multiplied by both coverages. The adsorbate's atoms vibrate harmonically on a rigid slab, with imaginary modes and those under 50 cm⁻¹ raised to that, which understates the entropy of what is loosely bound.", "°C": [200, 300, 400], "forward": {"rev-vdW-DF2_zero_point_change_to_the_top_eV": -0.03, "rev-vdW-DF2_prefactor_over_the_top_at_300_°C_per_s": "2.8e+12", "log10_rate_constant_per_s": {"rev-vdW-DF2": [6.6, 7.7, 8.4], "r²SCAN+rVV10": [4.2, 5.6, 6.7], "optB88-vdW": [6.8, 7.8, 8.5], "RPBE": [4.5, 5.9, 6.9], "range": [2.6, 2.2, 1.8], "range_without_RPBE": [2.6, 2.2, 1.8]}}, "backward": {"rev-vdW-DF2_zero_point_change_to_the_top_eV": 0.0, "rev-vdW-DF2_prefactor_over_the_top_at_300_°C_per_s": "1.2e+12", "log10_rate_constant_per_s": {"rev-vdW-DF2": [12.2, 12.2, 12.2], "r²SCAN+rVV10": [12.2, 12.2, 12.2], "optB88-vdW": [12.4, 12.4, 12.3], "RPBE": [12.0, 12.0, 12.1], "range": [0.4, 0.4, 0.2], "range_without_RPBE": [0.2, 0.2, 0.1]}}}, "in_rev-vdW-DF2": {"apart": {"Al(Me-amd)I*": "Al to 2 Al and 1 Cu; N to 1 Al (×2); C to 1 Al", "Al(Me-amd)*": "Al to 2 Al and 1 Cu; N to 1 Al (×2); C to 1 Al", "I*": "I to 2 Al"}, "along_the_path": {"before": {"eV_against_the_top_on_the_structures_mesh": -0.52, "parting_Al1–I17_Å": 2.52, "bonded": "Al to 2 Al and 1 Cu; N to 1 Al (×2); C to 1 Al"}, "top": {"eV_against_the_top_on_the_structures_mesh": 0.0, "parting_Al1–I17_Å": 4.04, "bonded": "Al to 2 Al and 1 Cu; N to 1 Al (×2); C to 1 Al; I to 1 Al"}, "after": {"eV_against_the_top_on_the_structures_mesh": -0.02, "parting_Al1–I17_Å": 4.7, "bonded": "Al to 2 Al and 1 Cu; N to 1 Al (×2); C to 1 Al; I to 2 Al"}}, "at_the_top": {"bonds_to_the_slab_Å": {"Al1–Cu(s)": [2.36], "Al1–Al(s)": [2.84, 2.88], "N6–Al(s)": [2.03], "C7–Al(s)": [2.1], "N12–Al(s)": [2.04], "I17–Al(s)": [2.66]}, "own_bonds_Å": {"Al1–N6": 1.97, "C2–N6": 1.48, "Al1–C7": 2.53, "N6–C7": 1.53, "C7–C8": 1.52, "Al1–N12": 1.97, "C7–N12": 1.53, "N12–C13": 1.48}, "bader_charge_e": -1.62, "bader_charges_e": {"Al1": 1.43, "C2": 0.3, "N6": -1.48, "C7": -0.04, "C8": 0.02, "N12": -1.48, "C13": 0.31, "I17": -0.74}, "work_function_eV": {"clean": 4.09, "with_it": 3.87}, "d_band_centre_of_the_bonded_atoms_when_clean_eV": -3.45, "largest_move_of_a_slab_atom_Å": 0.46, "wavenumbers_cm-1": "13 25 94 107 111 114 152 200 201 234 258 263 282 304 327 370 374 387 413 498 540 628 710 727 1000 1023 1052 1065 1068 1095 1098 1136 1171 1352 1396 1400 1419 1423 1438 1442 1459 1461 2891 2895 2899 2968 2970 2988 2997 2999 3014", "structure_Å": "Al1 0.00 0.00 2.08; C2 -1.05 2.84 2.81; H3 -0.98 3.89 2.48; H4 -0.74 2.79 3.86; H5 -2.11 2.54 2.74; N6 -0.25 1.95 1.94; C7 1.26 2.19 1.91; C8 1.73 3.00 3.11; H9 2.82 3.13 3.08; H10 1.30 4.01 3.08; H11 1.47 2.55 4.09; N12 1.81 0.76 1.95; C13 2.98 0.51 2.81; H14 3.86 1.08 2.47; H15 3.23 -0.56 2.75; H16 2.79 0.76 3.86; I17 0.41 -3.98 2.61; Cu(s) -0.36 -0.67 -0.15; Al(s) -1.21 1.77 0.16; Al(s) 2.09 -0.19 0.17; Al(s) 1.84 3.18 0.15; Al(s) 0.60 -2.93 0.18"}}, "notes": ["In optB88-vdW the top lies below the reactants or the products, so the barrier is only the rise to the higher of those."], "doubts": ["Some of these results are doubtful; see the notes after them."], "notes_on_the_results": {"doubts": ["On a rigid slab the saddle has no imaginary mode, so its lowest one is left out of the rates."]}, "run_times": ["a search for a fragment's poses with the learned potential PET-MAD (132 atoms): 1,209 s on 16 vCPUs (Intel Xeon).", "a search for a step's saddles with the learned potential PET-MAD (132 atoms): 1,989 s on 16 vCPUs (AMD EPYC).", "rev-vdW-DF2 search for a saddle and its ends in our DFT code, with the learned potential PET-MAD choosing the steps (132 atoms): 1,396 s on 16 vCPUs (AMD EPYC).", "rev-vdW-DF2 relaxation of a slab in our DFT code (115 atoms): 109 s on 16 vCPUs (Intel Xeon).", "rev-vdW-DF2 single point on a slab in our DFT code, with a search for lower electronic states, 3 runs (115 to 132 atoms): 36 to 521 s each on 16 vCPUs (AMD EPYC).", "r²SCAN+rVV10 single point on a slab in our DFT code, with a search for lower electronic states, 2 runs (115 to 132 atoms): 228 to 276 s each on 16 vCPUs (AMD EPYC).", "optB88-vdW single point on a slab in our DFT code, with a search for lower electronic states, 2 runs (115 to 132 atoms): 88 to 135 s each on 16 vCPUs (AMD EPYC, Intel Xeon).", "RPBE single point on a slab in our DFT code, with a search for lower electronic states, 2 runs (115 to 132 atoms): 49 to 85 s each on 16 vCPUs (AMD EPYC).", "searches for saddles and their ends with a learned potential, and not DFT (132 atoms): 30 s on one shared H100.", "rev-vdW-DF2 force constants of an adsorbate by finite differences in our DFT code, 3 runs (132 atoms): 1,040 to 3,357 s each on 16 vCPUs (AMD EPYC, Intel Xeon)."]}